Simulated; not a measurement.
{"formula": "Sc6PdBi2", "space_group": "P-62m", "property": "electric field gradients and quadrupole couplings", "method": {"name": "r²SCAN", "program": "our DFT code", "known_error": "In our tests on 74 crystals, none a known magnet or with a U, 83 quadrupole couplings lay typically 10% from the measured ones, but small ones can be far off, and in four salts with nearly degenerate d orbitals Fe's Mössbauer splittings were mostly 1.6 to 3 times too large."}, "notes": ["The gradients are for atoms at rest. Vzz is the tensor's principal value of largest size. A coupling is the size of eQVzz/h, for the isotope's tabulated quadrupole moment Q (Stone, IAEA, INDC(NDS)-0833, 2021, and for Bi arXiv:2503.19488). A site's number counts its element's sites in the structure's order. The gradients are calculated with harder PAW data than usual, which can change the gradients at elements other than Bi by about a tenth.", "Spin–orbit coupling is left out, which can move the gradients at and beside Bi. In our tests it moved some heavy elements' by next to nothing, and Bi's in Bi₂Se₃ by over half.", "The gradient at Pd is what is left of large parts that cancel. In our repeats of gradients over 0.3 × 10²¹ V/m² that passed our other checks, our DFT code's and VASP's sizes differed by over a quarter at 3 of 36 sites of Pd and 12 of 55 of Pt.", "The gradients are those of the magnetic state, whose order, uneven filling of the orbitals or slight distortion can give a site a gradient or an asymmetry that the structure's symmetry forbids. Where it makes a site's atoms differ, the largest is given. An NQR line leaves out the hyperfine field of that order, which would split it.", "The remaining notes are on the crystal's structure and ground state.", "r²SCAN can give a metal moments that are too large, or that the real one lacks, and can choose the wrong order."], "caution": "Some of these results are doubtful; see the notes after them.", "structure": {"cell": {"a": 7.859, "c": 3.956}, "sites": [["Sc", "3f", 0.3966, 0, 0], ["Sc", "3g", 0.7605, 0, 0.5], ["Pd", "1a", 0, 0, 0], ["Bi", "2d", "1/3", "2/3", 0.5]], "relaxed_in": "r²SCAN", "starting_structure": "a calculated one from the Alexandria database"}, "values": {"sites": {"Sc1": {"Vzz_1e21_V_per_m2": -2.15, "asymmetry": 0.52, "isotope": "45Sc", "quadrupole_coupling_size_MHz": 11.4, "highest_NQR_line_MHz": 2.38}, "Sc2": {"Vzz_1e21_V_per_m2": 1.79, "asymmetry": 0.59, "isotope": "45Sc", "quadrupole_coupling_size_MHz": 9.51, "highest_NQR_line_MHz": 1.96}, "Pd": {"Vzz_1e21_V_per_m2": 11.7, "asymmetry": 0.0, "isotope": "105Pd", "quadrupole_coupling_size_MHz": 187, "highest_NQR_line_MHz": 56.1}, "Bi": {"Vzz_1e21_V_per_m2": -2.01, "asymmetry": 0.0, "Vzz_axis": "along c", "isotope": "209Bi", "quadrupole_coupling_size_MHz": 20.6, "highest_NQR_line_MHz": 3.43}}}, "ground_state": {"method": "r²SCAN", "program": "our DFT code", "energy_above_hull_meV_per_atom": 23, "magnetic_order": "ferromagnetic"}, "notes_on_the_results": {"notes": ["By Löwdin's projections, Bi's p orbital along the axis of Vzz holds 1.36 electrons, and the two across it 1.37 each on average. These counts move charge from anions to cations, so they compare only between sites with like neighbours, and to about 0.03 electron. In our tests an imbalance of under 0.2 electron followed the gradient poorly.", "At Sc1, Sc2 and Pd, a coarser mesh of k-points may change the gradient by up to a quarter, or by 0.04 × 10²¹ V/m² where it is small."]}, "run_times": {"this_property": ["Our DFT code, r²SCAN single point with electric field gradients, 2 runs (9 atoms, spin-polarised, 800 eV cutoff): 1.9 min (1,024 k-points) and 3.4 min (2,541 k-points) on 16 vCPUs (AMD EPYC).", "Our DFT code, r²SCAN single point (9 atoms, 624 k-points, spin-polarised): 51 s on 16 vCPUs (AMD EPYC).", "Together these used 99 vCPU-minutes."]}}